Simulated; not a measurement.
{"formula": "SrLa5In4", "space_group": "P4/mmm", "property": "magnetic moments under pressure", "method": {"name": "r²SCAN, from cells of slightly less and more volume with the shape and atoms relaxed, at 0 K", "program": "dft", "known_error": "In our tests of r²SCAN on three strongly magnetic metals, the net moment's fall with pressure was within 12% of the measured one in two of them, but three times too small in YFe₂, and in 29 crystals whose d ln m/d ln V was 1 or more, another meta-GGA found no magnetic order in half, and typically differed by a factor of two in the rest."}, "notes": ["The remaining notes are on the crystal's structure and ground state.", "r²SCAN can give a metal moments that are too large, or that the real one lacks, and can choose the wrong order."], "caution": "The crystal's structure or ground state is in some doubt; see the notes after the results.", "values": {"log_moment_slope_with_log_volume": 0.02, "hydrostatic_bulk_modulus_GPa": 34.9}, "structure": {"cell": {"a": 3.932, "c": 22.467}, "sites": [["Sr", "1a", 0, 0, 0], ["La", "1d", 0.5, 0.5, 0.5], ["La", "2h", 0.5, 0.5, 0.1476], ["La", "2h", 0.5, 0.5, 0.3227], ["In", "2g", 0, 0, 0.2307], ["In", "2g", 0, 0, 0.4114]], "relaxed_in": "r²SCAN", "starting_structure": "a calculated one from the Alexandria database"}, "ground_state": {"method": "r²SCAN", "program": "dft", "energy_above_hull_meV_per_atom": 90, "magnetic_order": "ferromagnetic", "kind_of_order_is_decided_in_this_method": false}, "notes_on_the_results": {"notes": ["With 2% less and more volume (steps of 0.02 in ln V), and the shape and atoms relaxed, in the same magnetic order, the pressure changes by +0.72 and −0.68 GPa, which is a bulk modulus of 34.9 GPa. Each 1% of volume changes a by 0.39% and c by 0.23%.", "The integral of the spin density's size, which is 0.18 μB per atom, changes by −0.12% when squeezed and by −0.04% when stretched, so d ln m/d ln V is 0.02. The net moment changes by +0.013 and −0.013 μB per formula unit.", "The remaining notes are on the crystal's structure and ground state.", "The magnetic order is undecided, since the lowest states are too close to rank with confidence."]}, "run_times": {"this_property": ["r²SCAN relaxation in a fixed cell, 7 runs (10 atoms, 324 k-points, spin-polarised): from 69 s to 2.9 min (both of those: 3 steps) on 16 vCPUs, summing to 12 min."]}}